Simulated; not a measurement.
{"formula": "VMoF6", "space_group": "Fm-3m", "property": "relaxed structure and formation energy", "method": {"name": "r²SCAN+U (U = 1 eV on V and 2.7 eV on Mo)", "program": "dft", "known_error": "On oxides and halides with a U in our tests, it missed measured formation enthalpies by 0.03 eV per atom and volumes by 1% on average. Its competing phases and elements may have used any of our builds. Put on one zero, their energies agreed within 0.13 meV per atom in nine of ten, but about one magnetic run in fifty ended in another state."}, "notes": ["A learned potential took the relaxation's first steps, and DFT finished it. No distortion of lower symmetry was looked for, except any that an order of spins or orbitals brings, so the crystal may be unstable against one.", "The hull is built from a list of measured and predicted phases of these elements, in the same method. Most of those were relaxed by a learned potential and then loosely by DFT, which in a few left the potential's cell as it was.", "The energies of the metals with a U, and of O₂, F₂ and Cl₂, each have a shift that is fitted to measured formation enthalpies.", "In our tests on fluorides of Cr and Co, the method favoured the metal's higher valence by about 0.2 eV per metal atom, which bears on the energy above the hull.", "The formation energy is relative to V's fitted energy, Mo's fitted energy and F₂'s fitted energy.", "The gap in r²SCAN+U may be too narrow, but a U on Mo or W can also open a gap in a crystal that is really a metal.", "r²SCAN+U can choose the wrong magnetic order, or give one to a crystal that really has none."], "caution": "Some of these results are doubtful; see the notes after them.", "values": {"formation_energy_eV_per_atom": -2.97, "energy_above_hull_meV_per_atom": 27, "band_gap_eV": 1.65, "gap_is_direct": false, "least_direct_gap_eV": 1.87, "density_g_per_cm3": 3.41, "volume_Å3_per_atom": 15.88, "magnetic_order": "ferrimagnetic", "kind_of_order_is_decided_in_this_method": true, "net_moment_μB_per_formula_unit": 1.0, "dimensions_of_bonding": 3, "is_polar": false, "nearest_neighbours_Å": {"V–F": 1.93, "Mo–F": 2.06}, "neighbours": {"V": "6 F at 1.93 Å [VF₆ octahedron]", "Mo": "6 F at 2.06 Å [MoF₆ octahedron]", "F": "1 V at 1.93 Å and 1 Mo at 2.06 Å (V–F–Mo 180°)"}, "shortest_distances_of_other_pairs_Å": {"V–Mo": 3.99}, "lowest_mixture_of_other_formulas": [{"formula": "MoF3", "space_group": "R-3c", "share_of_atoms": 0.5, "formation_energy_eV_per_atom": -2.795, "structure_is_from": "the Materials Project"}, {"formula": "VF3", "space_group": "R-3c", "share_of_atoms": 0.5, "formation_energy_eV_per_atom": -3.192}], "energy_above_that_mixture_meV_per_atom": 23}, "structure": {"cell": {"a": 7.98}, "sites": [["V", "4a", 0, 0, 0], ["Mo", "4b", 0.5, 0.5, 0.5], ["F", "24e", 0.2424, 0, 0]], "relaxed_in": "r²SCAN+U (U = 1 eV on V and 2.7 eV on Mo)", "before_relaxation": {"source": "a calculated one, made by putting other elements into a structure from the Materials Project or the Crystallography Open Database and relaxing it with the learned potential PET-OMat", "space_group": "Fm-3m", "cell": {"a": 8.127}, "sites": [["V", "4a", 0, 0, 0], ["Mo", "4b", 0.5, 0.5, 0.5], ["F", "24e", 0.2434, 0, 0]]}}, "notes_on_the_results": {"notes": ["Through its 6 F, V shares corners with 6 Mo. Through its 6 F, Mo shares corners with 6 V.", "The crystal lies 27 meV per atom above another structure of this formula, one built by analogy with a form of CrMoF₆, in space group R-3. That structure has a formation energy of −2.998 eV per atom and 13.2 Å³ per atom, and is listed with 8 atoms in its primitive cell. On its own mesh of k-points, that structure's gap is 1.6 eV in r²SCAN+U (a full calculation may find another magnetic order, and a gap that differs by about 1 eV).", "Occupations of the d shells' natural orbitals, out of 1 for each spin, with U = 2.7 eV on Mo and 1 eV on V: V, majority 0.98 × 2, 0.18 × 2, 0.11 and minority 0.16 × 2, 0.10, 0.08 × 2; Mo, majority 0.97 × 3, 0.21 × 2 and minority 0.19 × 2, 0.09 × 3.", "The electrons with a U may settle in several states, and this is the lowest that a search found in this cell. The orbitals with a U have less symmetry than the starting structure, and the atoms were free to follow.", "The band gap is indirect, from X to Γ. Both edges of the gap belong to the minority spin. The least direct gap within one spin lies at X."]}, "run_times": {"relaxation_and_ground_state": ["r²SCAN+U single point, 3 runs (8 atoms, 4×4×4 k-mesh): from 4 s (light settings) to 7 s (spin-polarised) on 4 vCPUs, summing to 17 s.", "r²SCAN+U search for the lowest filling of the orbitals, 3 runs (8 atoms, 3×3×3 k-mesh, spin-polarised, light settings): 8 to 23 s each on 4 vCPUs, summing to 53 s.", "r²SCAN+U single point, 15 runs (spin-polarised): from 4 s (8 atoms, 4×4×4 k-mesh, light settings) to 32 s (32 atoms, 16 k-points, light settings) on 4 vCPUs, summing to 2.9 min.", "r²SCAN+U relaxation, 6 runs (8 atoms, spin-polarised): from 9 s (4×4×4 k-mesh, 4 steps) to 48 s (4×4×4 k-mesh, 6 steps) on 4 vCPUs, summing to 1.9 min.", "r²SCAN+U single point with band energies, 2 runs (8 atoms, 7×7×7 k-mesh, spin-polarised): 17 s (bands at 62 k-points) and 17 s (bands at 9 k-points) on 4 vCPUs (Intel Xeon).", "Together these used 26 vCPU-minutes."]}}